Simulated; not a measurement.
{"formula": "Mg2Ir5GeB2", "space_group": "P4/mbm", "property": "Seebeck coefficient against doping and temperature", "of": {"carriers": "holes"}, "method": {"name": "Boltzmann equation at a constant relaxation time, on HSE06's bands with spin–orbit coupling, as our own script fitted them to its levels and r²SCAN's", "program": "The DFT code and BoltzTraP2 26.3.1", "known_error": "In our tests on five undoped semimetals at 300 K, it had the wrong sign in two, and missed the measured coefficients by 8 to 79 μV/K, while it gave another, Fe₂VAl, a false gap of about 1 eV. In later tests with the DFT code on ScAs and WSi₂, whose bands overlap by over 1 eV, it had the right signs, and missed their small coefficients by up to 7 μV/K. Our only test on a doped crystal whose bands overlap by over 0.1 eV in r²SCAN was Cu₃SbSe₄, which is really a semiconductor, and there it missed measured coefficients by up to 370 μV/K."}, "notes": ["Each mass is that of one parabolic band with as many holes and the same conductivity or Seebeck coefficient. Those are of the holes alone, and count the undoped crystal's own among them. The Seebeck mass is null where no such band was found.", "The values without an axis are for grains of all orientations side by side.", "While one sign of carrier conducts, the coefficient depends on how the relaxation time changes with energy, and not on its length. The second set of values has scattering in proportion to the density of states, which in doped crystals missed measurements by more, nearly always falling short, and sometimes had the wrong sign. Among undoped semimetals it had the measured sign in CoSi, NbP, NbAs, TaAs and ScAs, but on r²SCAN's bands not in Fe₂VAl.", "Doping only moves the Fermi level in the static crystal's bands, which is crude at 10²¹ per cm³. Phonon drag and polarons are left out, and whether the crystal can be so doped or so heated isn't calculated."], "caution": "Some of these results are doubtful; see the notes after them.", "structure": {"cell": {"a": 9.407, "c": 2.92}, "sites": [["Mg", "4g", 0.175, 0.675, 0], ["Ir", "2c", 0, 0.5, 0.5], ["Ir", "8j", 0.0727, 0.213, 0.5], ["Ge", "2a", 0, 0, 0], ["B", "4g", 0.375, 0.875, 0]], "relaxed_in": "r²SCAN", "starting_structure": "a calculated one from the Materials Project"}, "values": {"seebeck_coefficient_microvolt_per_K": null}, "ground_state": {"method": "r²SCAN", "program": "dft", "energy_above_hull_meV_per_atom": 0, "magnetic_order": "none"}, "notes_on_the_results": {"notes": ["The fit to HSE06's levels misses by more than our check allows. So the figures are only a guide, and aren't counted as this crystal's values.", "The bands are r²SCAN's, corrected by a fit to HSE06's own levels at 63 k-points. Near the edges the fit misses a point that is left out of it by about 31 meV, on average.", "The bands have an overlap of 2.52 eV, against an overlap of 1.80 eV in r²SCAN with spin–orbit coupling. A narrow gap or an overlap can change much with the method, and these results with it.", "Within 0.3 eV of their top, the valence bands have maxima at a point near k = (0.5, 0.27, 0.5) (4 valleys), at a point near k = (0, 0, 0.46) (2 valleys, 0.03 eV lower), at Z (one valley, 0.03 eV lower), at a point near k = (0.17, 0.12, 0.5) (4 valleys, 0.07 eV lower) and further off at other points. Here k is in the reciprocal axes of the conventional cell. Near the valence band's top the fit misses one of HSE06's own levels by 27 meV, so a valley there may be only the fit's, and the holes' masses and coefficients may be well off. Valleys with a barrier of under 15 meV between them count as one.", "BoltzTraP2 interpolated the bands from 656 k-points that symmetry leaves distinct, and misses further points in and around the overlap by about 6 meV.", "If the real crystal has a gap, even HSE06 may leave it too narrow or closed, since the structure was relaxed without one, which can move the bonds that set it.", "The undoped crystal's own electrons and holes change the coefficient by 10 μV/K or more up to 10²¹ per cm³ at 300 K, up to 10²¹ at 600 K and up to 10²¹ at 900 K, and the second set's often at heavier doping and lower temperature too. Those values hang on the overlap, and on giving electrons and holes the same relaxation time.", "The undoped values hang on the overlap, and the coefficient above all on the assumption that electrons and holes have the same relaxation time.", "The highest power factor is sought among the dopings of 10¹⁷ to 10²¹ per cm³ that give the coefficient the carriers' own sign, and leave the Fermi level within 0.5 eV of the overlap. At 300, 600 and 900 K it is still rising at one of those limits. At 300, 600 and 900 K its coefficient is under 100 μV/K in size, so the carriers' own conduction of heat would leave a poor thermoelectric."]}, "run_times": {"this_property": ["r²SCAN+SOC single point with band energies, 18 runs (20 atoms, 224 k-points): from 28 s (bands at 9 k-points) to 61 s (bands at 52 k-points) on 16 vCPUs (AMD EPYC), summing to 15 min.", "Gaussian-process model of a hybrid's correction to the bands, 5 runs: 1 to 2 s each on 4 vCPUs (AMD EPYC), summing to 9 s.", "HSE06+SOC single point with band energies, 9 runs (20 atoms, 20 k-points, bands at 6 k-points, light settings): 68 to 94 s each on 32 vCPUs, summing to 12 min.", "BoltzTraP2, band interpolation and Boltzmann transport (20 atoms, 32 bands, 656 irreducible k-points): 18 s on 4 vCPUs (AMD EPYC).", "BoltzTraP2, band interpolation and search for valleys (20 atoms, 32 bands, 656 irreducible k-points): 7 s on 4 vCPUs (AMD EPYC).", "Together these used 10 vCPU-hours."]}}